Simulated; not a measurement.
{"film": "amorphous In–Zn oxide (In:Zn = 1:2)", "defect": "an oxygen vacancy", "method": "Plane-wave PAW DFT in VASP 6.6.1, with the potentials In_d, Ga_d_GW, Zn, O and H, at 450 eV, in a periodic amorphous cell of about 72 metal atoms, made self-consistent at the one k-point (¼, ¼, ¼). Each run begins with a rough one in PBEsol, which in a charged cell gives a BRMIX warning, as it starts from neutral atoms. Every run is a single point at a structure that r²SCAN relaxed in our DFT code, in a cell that a learned potential had quenched. A defect's structure is a minimum from a search about one site. It needn't be the lowest there, nor its charge the stable one. The cell has one defect for about 100 O, and a uniform background cancels any charge. Its O are matched to the perfect film's by the least movement, which also names any vacant site, and a distance from the defect is from the nearest of that site and its H. The O K edge is the absorption of X-rays by one O's 1s electron, in the dipole approximation, as the mean of three polarisations. The cell is made self-consistent, without spin, with a whole 1s electron or half of one taken from that O and from the cell, in the meta-GGA r²SCAN or LAK. With that density held, the empty levels are found at four special k-points. A line's energy is its level, plus the cost in total energy of the whole hole in the same functional, plus one constant for each method, which puts crystalline ZnO's highest peak at 537.6 eV, the median of seven published spectra, which span 1.1 eV. Lines are Gaussians, 1 eV wide at half height, and there are no vibrations or excitations of a second electron. Everything is for 528 to 548 eV. The edge is where the cross-section first reaches 0.25 Mb, the mean energy is weighted by it, and a peak is a maximum that stands out by 3% of the highest. An initial-state shift is the depth of r²SCAN's 1s level with no hole, less the mean in the perfect cell. For that, the levels of the half of the atoms that lie furthest from the defect are aligned with the perfect cell's. The O is the hydroxyl's, or at a vacancy the one within 4 Å whose level the vacancy changes most, up or down. It's compared with the O at the same site of the perfect film. A film's spectrum would be the mean over all its O. The initial-state shifts aren't corrected for the charged defect's periodic images or background. In, Ga and Zn count as bonded to O within 2.65, 2.35 and 2.5 Å, and to H within 2.45, 2.2 and 2.25, and H to O within 1.3.", "film's_making": "The film is modelled by 7 cubic, periodic and stoichiometric cells of 156 atoms, with no surface and no hydrogen of their own. A learned potential cooled each from a melt, at 10 K/ps from 1,900 to 700 K, at no pressure. 1 more of this film's cells was dropped for beginning to crystallise. r²SCAN relaxed the cells to zero pressure, though a cube keeps a shear stress of about 1 GPa, and aged them: it put a vacancy (neutral, and +2) or a proton at each O, or a hydride beside each metal atom, relaxed, undid that and relaxed again, and kept any form that was over 0.04 eV lower with no O–O or metal–metal bond. A wider search can still find lower ones. A sputtered or ALD film isn't made so, and its structure may differ.", "known_errors": "At three sites in r²SCAN with a whole hole, a 3×3×3 mesh in place of the four k-points changed the cross-section by 1% on average, and moved the edge and peaks by at most 0.1 eV, though a faint peak can come or go. No larger cell was tried, and no second code has repeated a spectrum.", "lab_check": "Six measured peaks of crystalline β-Ga₂O₃, In₂O₃ and Mg(OH)₂ were compared with our nearest ones. On the scale that we had fixed beforehand, from the highest peaks of ZnO and MgO, r²SCAN's with a whole hole were 1.0 eV off on average, or 30% of the peaks' spacing, which misses our bar of 15%. That matched different peaks of MgO, so after seeing the spectra we set the scale here on ZnO alone. On it the miss is 0.5 eV (15%) with a whole hole in either functional, which is no fresh test. Half a hole does as well on the oxides, but gives no separate first peak in the hydroxide. The heights weren't checked, and we found no measured spectrum of a film like these or of a defect.", "series": "O K edges: oxygen vacancies in amorphous In–Zn oxide (In:Zn = 1:2)", "cell": {"name": "cell 3, site 138", "atoms_with_no_defect": "In24 Zn48 O84", "side_Å": 12.44, "film's_density_g/cm³": 6.17}, "charge": "+2", "metals_about_the_vacant_site_in_the_perfect_film": "In2Zn2", "atoms_within_4_Å_of_the_defect_or_described_below,_by_their_numbers_in_this_cell,_xyz_in_Å": "the vacant site: 0.00 0.00 0.00; Zn 35: 0.65 -1.19 -1.84; Zn 61: 1.73 0.88 1.23; O 74: -1.58 -1.49 -0.95; O 96: -0.02 2.29 1.18; In 23: -2.31 -0.98 0.92; O 150: 1.47 -2.33 -0.55; O 125: 2.10 1.98 -0.44; O 110: -1.46 1.70 -1.87; In 2: 0.12 2.81 -0.90; Zn 42: 0.26 -2.89 0.75; O 101: 1.14 -0.66 2.77; Zn 47: -1.70 1.78 1.98; Zn 63: -1.83 -0.21 -2.59; O 81: 3.15 -0.44 0.81; O 95: -3.13 1.01 0.70; O 76: -1.90 0.02 2.78; O 84: 2.45 -0.46 -2.36; O 78: -1.30 -2.65 1.82; O 131: -0.31 -1.15 -3.45; Zn 27: 3.27 -1.51 -0.81; Zn 58: -3.28 1.54 -1.15", "O": "atom 74", "is": "the most changed O within 4 Å", "neighbours_(and_how_many_O_each_metal_has)": "Zn at 1.97 Å (4 O), In at 2.07 Å (5 O), Zn at 2.10 Å (5 O), Zn at 2.41 Å (4 O)", "from_the_defect_Å": 2.37, "in_the_perfect_film": "Zn at 1.92 Å (4 O), Zn at 1.98 Å (5 O), In at 2.07 Å (6 O)", "moved_from_there_Å": 0.96, "initial-state_shift_in_r²SCAN_eV": 0.44, "of_which_the_change_from_the_perfect_film_eV": 0.75, "absorption_in_the_perfect_film": {"cross-section_in_Mb_at_every_0.5_eV_from_528_eV": {"r²SCAN, whole hole": "0.00 0.00 0.00 0.00 0.01 0.04 0.11 0.21 0.37 0.63 1.00 1.22 1.08 0.86 0.68 0.61 0.60 0.59 0.58 0.52 0.51 0.57 0.59 0.54 0.50 0.49 0.46 0.43 0.43 0.44 0.43 0.44 0.48 0.49 0.47 0.44 0.38 0.32 0.30 0.31 0.34", "r²SCAN, half a hole": "0.00 0.00 0.00 0.01 0.04 0.09 0.16 0.25 0.40 0.63 0.98 1.20 1.18 1.01 0.84 0.77 0.76 0.76 0.69 0.62 0.65 0.69 0.68 0.65 0.65 0.62 0.55 0.52 0.52 0.51 0.51 0.55 0.58 0.57 0.56 0.49 0.40 0.36 0.35 0.37 0.40", "LAK, whole hole": "0.00 0.00 0.00 0.00 0.01 0.05 0.11 0.22 0.38 0.66 1.04 1.21 1.02 0.81 0.65 0.59 0.57 0.57 0.56 0.50 0.49 0.54 0.56 0.52 0.49 0.48 0.45 0.42 0.42 0.43 0.43 0.44 0.48 0.48 0.46 0.43 0.37 0.32 0.30 0.31 0.34"}, "peaks_in_eV_(and_Mb)": {"r²SCAN, whole hole": "533.5 (1.22), 538.8 (0.59), 544.3 (0.49)", "r²SCAN, half a hole": "533.6 (1.21), 538.6 (0.69), 544.0 (0.58)", "LAK, whole hole": "533.4 (1.22), 538.9 (0.56), 544.3 (0.48)"}, "edge_eV": {"r²SCAN, whole hole": 531.65, "r²SCAN, half a hole": 531.48, "LAK, whole hole": 531.62}, "mean_energy_eV": {"r²SCAN, whole hole": 538.46, "r²SCAN, half a hole": 538.55, "LAK, whole hole": 538.44}}, "absorption_with_the_defect": {"cross-section_in_Mb_at_every_0.5_eV_from_528_eV": {"r²SCAN, whole hole": "0.00 0.00 0.00 0.00 0.02 0.07 0.17 0.33 0.61 0.97 1.18 1.12 0.98 0.75 0.56 0.52 0.49 0.48 0.50 0.55 0.58 0.57 0.56 0.52 0.49 0.51 0.57 0.56 0.50 0.48 0.45 0.39 0.34 0.35 0.36 0.37 0.37 0.36 0.36 0.35 0.32", "r²SCAN, half a hole": "0.00 0.00 0.00 0.01 0.04 0.11 0.22 0.39 0.64 0.98 1.23 1.34 1.18 0.89 0.73 0.65 0.59 0.59 0.66 0.69 0.66 0.68 0.67 0.61 0.62 0.69 0.68 0.62 0.61 0.59 0.53 0.45 0.43 0.43 0.44 0.43 0.41 0.43 0.41 0.37 0.34", "LAK, whole hole": "0.00 0.00 0.00 0.00 0.03 0.10 0.20 0.41 0.74 1.03 1.10 1.00 0.88 0.68 0.53 0.50 0.47 0.47 0.50 0.54 0.56 0.54 0.54 0.50 0.47 0.49 0.56 0.55 0.49 0.45 0.43 0.38 0.34 0.34 0.35 0.37 0.37 0.37 0.37 0.35 0.32"}, "peaks_in_eV_(and_Mb)": {"r²SCAN, whole hole": "533.1 (1.19), 537.9 (0.58), 541.2 (0.58)", "r²SCAN, half a hole": "533.4 (1.34), 537.4 (0.70), 540.7 (0.70)", "LAK, whole hole": "532.9 (1.11), 537.9 (0.56), 541.2 (0.57), 545.8 (0.37)"}, "edge_eV": {"r²SCAN, whole hole": 531.29, "r²SCAN, half a hole": 531.09, "LAK, whole hole": 531.16}, "mean_energy_eV": {"r²SCAN, whole hole": 538.23, "r²SCAN, half a hole": 538.26, "LAK, whole hole": 538.18}}, "change_from_the_perfect_film_eV": {"edge": {"r²SCAN, whole hole": -0.36, "r²SCAN, half a hole": -0.39, "LAK, whole hole": -0.46}, "mean energy": {"r²SCAN, whole hole": -0.24, "r²SCAN, half a hole": -0.29, "LAK, whole hole": -0.26}}, "run_times": ["r²SCAN ground state, with core levels and field gradients, in VASP, 2 runs (155 to 156 atoms): 632 to 1,220 s each on 16 vCPUs (AMD EPYC, Intel Xeon).", "r²SCAN single point with a core hole, and its absorption at that density, in VASP, 2 runs (155 to 156 atoms): 1,811 to 2,551 s each on 16 vCPUs (AMD EPYC).", "r²SCAN single point with half a core hole, and its absorption at that density, in VASP, 2 runs (155 to 156 atoms): 1,266 to 2,029 s each on 16 vCPUs (AMD EPYC, Intel Xeon).", "LAK single point with a core hole, and its absorption at that density, in VASP, 2 runs (155 to 156 atoms): 1,673 to 1,866 s each on 16 vCPUs (AMD EPYC, Intel Xeon).", "LAK ground state, with core levels and field gradients, in VASP, 2 runs (155 to 156 atoms): 843 to 844 s each on 16 vCPUs (AMD EPYC, Intel Xeon)."]}